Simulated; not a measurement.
{"formula": "BaTcO4Cl", "space_group": "C2/m", "property": "relaxed structure and formation energy", "method": {"name": "r²SCAN", "program": "dft", "known_error": "On oxides and halides in our tests, it missed measured formation enthalpies by 0.07 eV per atom and volumes by 1% on average. Its competing phases and elements may have used any of our builds. Put on one zero, their energies agreed within 0.13 meV per atom in nine of ten, but about one magnetic run in fifty ended in another state."}, "notes": ["A learned potential took the relaxation's first steps, and DFT finished it. No distortion of lower symmetry was looked for, except any that an order of spins or orbitals brings, so the crystal may be unstable against one.", "The hull is built from a list of measured and predicted phases of these elements, in the same method. Most of those were relaxed by a learned potential and then loosely by DFT, which in a few left the potential's cell as it was.", "In our tests the cohesive energies of 22 transition metals missed by 0.4 eV per atom on average, and a compound carries its elements' errors in proportion.", "The density takes Tc's mass number as 98.", "A label such as O1 counts that element's sites, in the structure's order.", "The formation energy is relative to bcc Ba, hcp Tc, O₂ molecules and Cl₂ molecules.", "Our list of phases has no other structure of this formula, so none was compared.", "Technetium has no stable isotope, so this crystal is radioactive.", "The gap in r²SCAN is typically 20 to 30% too narrow, by our tests."], "values": {"formation_energy_eV_per_atom": -2.137, "energy_above_hull_meV_per_atom": 47, "cohesive_energy_eV_per_atom": 5.13, "band_gap_eV": 2.08, "gap_is_direct": false, "least_direct_gap_eV": 2.23, "density_g_per_cm3": 3.41, "volume_Å3_per_atom": 23.31, "magnetic_order": "none", "dimensions_of_bonding": 3, "is_polar": false, "nearest_neighbours_Å": {"Tc–O": 1.7, "Ba–O": 2.74, "Ba–Cl": 2.99}, "neighbours": {"Ba": "6 O at 2.74 to 3.02 Å and 2 Cl at 2.99 and 3.01 Å", "Tc": "4 O (2 at 1.70 and 2 at 1.72 Å) [TcO₄ tetrahedron]", "O1": "1 Tc at 1.70 Å and 1 Ba at 2.78 Å", "O2": "1 Tc at 1.70 Å and 1 Ba at 2.79 Å", "O3": "1 Tc at 1.72 Å and 2 Ba at 2.74 and 3.02 Å", "Cl": "2 Ba at 2.99 and 3.01 Å (101° apart)"}, "shortest_distances_of_other_pairs_Å": {"Ba–Tc": 3.71}, "lowest_mixture_of_other_formulas": [{"formula": "BaTc2O8", "space_group": "C2/m", "share_of_atoms": 0.786, "formation_energy_eV_per_atom": -1.975, "structure_is_from": "Alexandria"}, {"formula": "BaCl2", "space_group": "Fm-3m", "share_of_atoms": 0.214, "formation_energy_eV_per_atom": -2.951, "structure_is_from": "the Materials Project"}], "energy_above_that_mixture_meV_per_atom": 47}, "structure": {"cell": {"a": 10.938, "b": 8.189, "c": 7.482, "beta": 103.16}, "sites": [["Ba", "4i", 0.2121, 0, 0.1394], ["Tc", "4i", 0.3674, 0, 0.7471], ["O", "4i", 0.2971, 0, 0.5193], ["O", "4i", 0.4738, 0, 0.2286], ["O", "8j", 0.1746, 0.3312, 0.1434], ["Cl", "4i", 0.0386, 0, 0.7645]], "relaxed_in": "r²SCAN", "before_relaxation": {"source": "a calculated one from the Alexandria database", "space_group": "C2/m", "cell": {"a": 11.155, "b": 8.326, "c": 7.633, "beta": 104.16}, "sites": [["Ba", "4i", 0.2116, 0, 0.1347], ["Tc", "4i", 0.3656, 0, 0.7425], ["O", "4i", 0.2979, 0, 0.5127], ["O", "4i", 0.4751, 0, 0.2244], ["O", "8j", 0.179, 0.3311, 0.1524], ["Cl", "4i", 0.032, 0, 0.7679]]}}, "notes_on_the_results": {"notes": ["Through its 6 O and 2 Cl, Ba shares edges with 3 Ba and 1 Tc, and corners with 4 Tc. Through its 4 O, Tc shares an edge with 1 Ba, and corners with 4 Ba.", "The BaCl₂ in the mixture lies 4 meV per atom below its usual form, which is in space group Pnma (COD 1528836).", "No moments survive from a start with parallel spins.", "The band gap is indirect, from the zone-boundary point k = (1, 0, 0) to the zone-boundary point k = (0, 0, 0.5). The least direct gap lies at a point near k = (0.29, 0.07, 0.11). Here k is in the reciprocal axes of the conventional cell."]}, "run_times": {"relaxation_and_ground_state": ["The learned potential PET-MAD, first guess at the structure, which DFT may not use (14 atoms): 14 s on 4 vCPUs (AMD EPYC).", "r²SCAN single point (14 atoms, 30 k-points, spin-polarised): 22 s on 4 vCPUs (Intel Xeon).", "r²SCAN single point (14 atoms, 147 k-points): 7 s on 16 vCPUs (Intel Xeon).", "r²SCAN relaxation (14 atoms, 30 k-points, 5 steps): 11 s on 16 vCPUs (Intel Xeon).", "r²SCAN single point with band energies, 2 runs (14 atoms, 30 k-points): 11 s (bands at 77 k-points) and 12 s (bands at 57 k-points) on 16 vCPUs (Intel Xeon).", "r²SCAN single point with band energies (14 atoms, 30 k-points, bands at 26 k-points): 33 s on 4 vCPUs (Intel Xeon).", "Together these used 16 vCPU-minutes."]}}